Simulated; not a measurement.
{"formula": "OsBrCl4", "space_group": "P-1", "property": "Mössbauer parameters", "of": {"nucleus": "189Os"}, "method": {"name": "r²SCAN+rVV10", "program": "dft", "known_error": "These runs use the DFT code's usual PAW data, as the ground state did."}, "notes": ["The parameters are for atoms at rest. Velocities are for the γ ray of 36.2 keV. The coupling is eQVzz, for the ground level's tabulated quadrupole moment Q of +860 mb (Stone, IAEA, INDC(NDS)-0833, 2021).", "The hyperfine field rests on the calculated magnetic order, leaves out its orbital and dipolar parts, which can be as large, and isn't given as a value. It has hardly been tested at this nucleus, and may be several times off.", "The isomer shift is against a source of ¹⁸⁹Ir, from the density at the nucleus by a straight line that is fitted to the measured shifts of 5 sites. So few sites, none of them in an alloy, make the known error itself unsure, and three of them are complex ions, which we calculated in salts of our own choice. We haven't compared this nucleus's calculated couplings with measured ones.", "Spin–orbit coupling is left out, which can move the gradients at and beside Os. In our tests it moved some heavy elements' by next to nothing, and Bi's in Bi₂Se₃ by over half.", "The gradients are those of the magnetic state, whose order, uneven filling of the orbitals or slight distortion can give a site a gradient or an asymmetry that the structure's symmetry forbids.", "The gradient at Os depends on how its open d shell is filled, which spin–orbit coupling, left out here, can change. In our tests on four salts of Fe with nearly degenerate d orbitals, the splittings were mostly 1.6 to 3 times too large.", "The remaining notes are on the crystal's structure and ground state.", "Without a U, the gap in r²SCAN+rVV10 of a compound with moments on an open d shell can be several times too narrow.", "With spin–orbit coupling a gap in r²SCAN+rVV10 is usually too narrow, so it needn't be nearer the real one than the gap without.", "The magnetic orders were compared without spin–orbit coupling, which is strong on Os, and can change which is lowest.", "r²SCAN+rVV10 can choose the wrong magnetic order, or give one to a crystal that really has none."], "structure": {"cell": {"a": 6.03, "b": 6.684, "c": 8.996, "alpha": 108.97, "beta": 90.04, "gamma": 116.85}, "sites": [["Os", "2i", 0.0987, 0.2068, 0.2103], ["Br", "2i", 0.0858, 0.8108, 0.5588], ["Cl", "2i", 0.1169, 0.6185, 0.852], ["Cl", "2i", 0.2493, 0.1824, 0.9542], ["Cl", "2i", 0.3051, 0.0091, 0.2482], ["Cl", "2i", 0.4415, 0.5659, 0.3294]], "relaxed_in": "r²SCAN+rVV10", "starting_structure": "a calculated one from the Open Quantum Materials Database"}, "values": {"sites": {"Os": {"isomer_shift_mm_per_s": 0.26, "quadrupole_coupling_mm_per_s": -15.72, "Vzz_1e21_V_per_m2": -22.1, "asymmetry": 0.19, "Vzz_axis": "towards a neighbouring Cl", "contact_hyperfine_field_T": null}}}, "ground_state": {"method": "r²SCAN+rVV10", "program": "dft", "energy_above_hull_meV_per_atom": 0, "magnetic_order": "antiferromagnetic"}, "notes_on_the_results": {"notes": ["At Os the calculation gives a contact hyperfine field of size 60.6 T.", "By Löwdin's projections in the DFT code, Os's d orbitals hold 6.27 electrons, and dxy + dx²−y² − (dxz + dyz)/2 − dz² is −0.01, with z along the axis of Vzz. These counts move charge from anions to cations, so they compare only between sites with like neighbours, and to about 0.03 electron. A positive imbalance makes Vzz more positive, but uneven p orbitals, which aren't counted, often outweigh it."]}, "run_times": {"this_property": ["r²SCAN+rVV10 single point with electric field gradients (24 atoms, 72 k-points, spin-polarised): 38 s on 16 vCPUs (Intel Xeon).", "r²SCAN+rVV10 single point (24 atoms, 72 k-points, spin-polarised): 86 s on 16 vCPUs (Intel Xeon).", "Together these used 33 vCPU-minutes."]}}